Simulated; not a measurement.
{"formula": "OsGe2", "space_group": "C2/m", "property": "Seebeck coefficient against doping and temperature", "of": {"carriers": "holes"}, "method": {"name": "Boltzmann equation at a constant relaxation time, on r²SCAN's bands with spin–orbit coupling", "program": "The DFT code and BoltzTraP2 26.3.1", "known_error": "In our tests on six undoped semimetals at 300 K, it had the wrong sign in four, and missed the measured coefficients by 9 to 177 μV/K. In later tests with the DFT code on ScAs and WSi₂, whose bands overlap by over 1 eV, it had the right signs, and missed their small coefficients by up to 7 μV/K. In our tests on 18 doped crystals with gaps under 1 eV in r²SCAN, it missed 76 measured coefficients by 24 μV/K in the median, and nine in ten by under 100."}, "notes": ["BoltzTraP2 interpolated the bands from 652 k-points that symmetry leaves distinct, and misses further points near the edges by about 1 meV.", "In an intermetallic compound of a transition metal, HSE06 can make the gap far too wide.", "Each mass is that of one parabolic band with as many holes and the same conductivity or Seebeck coefficient. Those are of the holes alone, and count the undoped crystal's own among them.", "The values without an axis are for grains of all orientations side by side. In so low a symmetry the axes are the conductivity's principal ones, which are found anew at each doping and temperature.", "While one sign of carrier conducts, the coefficient depends on how the relaxation time changes with energy, and not on its length. The second set of values has scattering in proportion to the density of states, which in doped crystals missed measurements by more, nearly always falling short, and sometimes had the wrong sign. Among undoped semimetals it had the measured sign in CoSi, NbP, NbAs, TaAs and ScAs, but on r²SCAN's bands not in Fe₂VAl.", "Doping only moves the Fermi level in the static crystal's bands, which is crude at 10²¹ per cm³. Phonon drag and polarons are left out, and whether the crystal can be so doped or so heated isn't calculated."], "caution": "Some of these results are doubtful; see the notes after them.", "values": {"net_doping_per_cm3": [1e+18, 1e+19, 1e+20, 1e+21], "seebeck_coefficient_microvolt_per_K": {"300 K": [39, 43, 74, 49], "600 K": [46, 49, 74, 83], "900 K": [41, 43, 59, 98]}, "seebeck_coefficient_with_scattering_by_density_of_states_microvolt_per_K": {"300 K": [33, 34, 42, 45], "600 K": [30, 31, 45, 70], "900 K": [42, 43, 52, 81]}, "seebeck_coefficient_by_axis_microvolt_per_K": {"best conducting": {"300 K": [80, 82, 94, 47], "600 K": [102, 103, 115, 82], "900 K": [101, 102, 111, 102]}, "second": {"300 K": [-23, -19, 29, 48], "600 K": [-40, -37, -5, 79], "900 K": [-58, -56, -35, 79]}, "third": {"300 K": [-70, -64, 7, 63], "600 K": [-52, -49, -13, 97], "900 K": [-40, -38, -17, 99]}}, "conductivity_over_relaxation_time_1e18_per_ohm_m_s": {"300 K": [8.6, 8.7, 10, 47], "600 K": [15, 15, 16, 47], "900 K": [23, 23, 24, 48]}, "conductivity_over_relaxation_time_by_axis_1e18_per_ohm_m_s": {"best conducting": {"300 K": [17, 17, 23, 100], "600 K": [28, 28, 33, 100], "900 K": [42, 42, 46, 100]}, "second": {"300 K": [5.9, 5.8, 6.0, 22], "600 K": [11, 11, 11, 22], "900 K": [17, 17, 17, 24]}, "third": {"300 K": [3.1, 3.0, 2.7, 14], "600 K": [6.5, 6.5, 6.2, 14], "900 K": [10, 10, 10, 16]}}, "undoped_seebeck_coefficient_microvolt_per_K": {"300 K": 39, "600 K": 46, "900 K": 40}, "undoped_seebeck_coefficient_with_scattering_by_density_of_states_microvolt_per_K": {"300 K": 33, "600 K": 30, "900 K": 42}, "undoped_seebeck_coefficient_by_axis_microvolt_per_K": {"best conducting": {"300 K": 80, "600 K": 101, "900 K": 100}, "second": {"300 K": -24, "600 K": -40, "900 K": -58}, "third": {"300 K": -71, "600 K": -52, "900 K": -40}}, "undoped_conductivity_over_relaxation_time_1e18_per_ohm_m_s": {"300 K": 8.6, "600 K": 15, "900 K": 23}, "undoped_conductivity_over_relaxation_time_by_axis_1e18_per_ohm_m_s": {"best conducting": {"300 K": 17, "600 K": 28, "900 K": 42}, "second": {"300 K": 5.9, "600 K": 11, "900 K": 17}, "third": {"300 K": 3.1, "600 K": 6.5, "900 K": 11}}, "undoped_carriers_of_each_sign_per_cm3": {"300 K": 8.4e+19, "600 K": 1.7e+20, "900 K": 2.9e+20}, "fermi_level_below_the_valence_band_top_eV": {"300 K": [0.06, 0.06, 0.08, 0.23], "600 K": [0.05, 0.06, 0.07, 0.22], "900 K": [0.05, 0.05, 0.07, 0.22]}, "conductivity_mass_in_electron_masses": {"300 K": [0.41, 0.41, 0.44, 0.6], "600 K": [0.51, 0.51, 0.53, 0.61], "900 K": [0.57, 0.57, 0.58, 0.63]}, "seebeck_mass_in_electron_masses": {"300 K": [1.1, 1.2, 1.3, 1.6], "600 K": [1.5, 1.5, 1.5, 1.5], "900 K": [1.5, 1.5, 1.5, 1.4]}, "highest_power_factor_over_relaxation_time_1e10_W_per_m_K2_s": {"300 K": 15, "600 K": 33, "900 K": 46}, "doping_at_that_power_factor_per_cm3": {"300 K": 5e+20, "600 K": 8e+20, "900 K": 1e+21}, "seebeck_coefficient_at_that_power_factor_microvolt_per_K": {"300 K": 77, "600 K": 93, "900 K": 98}, "with_a_coefficient_of_at_least_100_microvolt_per_K": {"highest_power_factor_over_relaxation_time_1e10_W_per_m_K2_s": {"600 K": 33, "900 K": 45}, "doping_at_that_power_factor_per_cm3": {"600 K": 6e+20, "900 K": 9e+20}, "seebeck_coefficient_at_that_power_factor_microvolt_per_K": {"600 K": 100, "900 K": 100}}, "overlap_of_these_bands_eV": 0.07}, "structure": {"cell": {"a": 8.995, "b": 3.112, "c": 7.711, "beta": 119.2}, "sites": [["Os", "4i", 0.1545, 0, 0.2012], ["Ge", "4i", 0.144, 0, 0.5321], ["Ge", "4i", 0.3987, 0, 0.1085]], "relaxed_in": "r²SCAN", "starting_structure": "a calculated one from the Materials Project"}, "ground_state": {"method": "r²SCAN", "program": "dft", "energy_above_hull_meV_per_atom": 0, "magnetic_order": "none"}, "notes_on_the_results": {"notes": ["The undoped crystal's own electrons and holes change the coefficient by 10 μV/K or more up to 10²⁰ per cm³ at 300 K, up to 10²⁰ at 600 K and up to 10²¹ at 900 K, and the second set's often at heavier doping and lower temperature too. Those values hang on the overlap, and on giving electrons and holes the same relaxation time. HSE06 gives these bands a gap of 0.22 eV.", "The bands have an overlap of 0.07 eV, against an overlap of 0.09 eV without spin–orbit coupling. A narrow gap or an overlap can change much with the method, and these results with it.", "Within 0.3 eV of their top, the valence bands have maxima at a point near k = (0, 0.45, 0) (2 valleys). Here k is in the reciprocal axes of the conventional cell. Valleys with a barrier of under 15 meV between them count as one.", "If the real crystal has a gap, even HSE06 may leave it too narrow or closed, since the structure was relaxed without one, which can move the bonds that set it.", "The undoped values hang on the overlap, and the coefficient above all on the assumption that electrons and holes have the same relaxation time.", "The highest power factor is sought among the dopings of 10¹⁷ to 10²¹ per cm³ that give the coefficient the carriers' own sign, and leave the Fermi level within 0.5 eV of the overlap. At 900 K it is still rising at one of those limits. At 300, 600 and 900 K its coefficient is under 100 μV/K in size, so the carriers' own conduction of heat would leave a poor thermoelectric.", "The remaining notes are on the crystal's structure and ground state.", "The ground state's bands, in r²SCAN, touch or overlap only slightly, and that functional can close a real gap."]}, "run_times": {"this_property": ["r²SCAN+SOC single point with band energies, 3 runs (6 atoms, 675 k-points): from 14 s (bands at 128 k-points) to 26 s (bands at 299 k-points) on 16 vCPUs (AMD EPYC), summing to 63 s.", "BoltzTraP2, band interpolation and Boltzmann transport (6 atoms, 4 bands, 652 irreducible k-points): 10 s on 4 vCPUs (Intel Xeon).", "BoltzTraP2, band interpolation and search for valleys (6 atoms, 4 bands, 652 irreducible k-points): 10 s on 4 vCPUs (Intel Xeon).", "Together these used 18 vCPU-minutes."]}}